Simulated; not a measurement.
{"formula": "Y2ScRh3", "space_group": "P4/mmm", "property": "relaxed structure and formation energy", "method": {"name": "r²SCAN", "program": "dft", "known_error": "On alloys and other crystals with few anions or none in our tests, it missed measured formation enthalpies by 0.05 eV per atom and volumes by 1.5% on average. Its competing phases and elements may have used any of our builds. Put on one zero, their energies agreed within 0.13 meV per atom in nine of ten, but about one magnetic run in fifty ended in another state."}, "notes": ["A learned potential took the relaxation's first steps, and DFT finished it. No distortion of lower symmetry was looked for, except any that an order of spins or orbitals brings, so the crystal may be unstable against one.", "The hull is built from a list of measured and predicted phases of these elements, in the same method. Most of those were relaxed by a learned potential and then loosely by DFT, which in a few left the potential's cell as it was.", "In our tests the cohesive energies of 22 transition metals missed by 0.4 eV per atom on average, and a compound carries its elements' errors in proportion.", "The states at the Fermi level are averaged over about 0.1 eV.", "A label such as Rh1 counts that element's sites, in the structure's order.", "The formation energy is relative to hcp Y (ferromagnetic in r²SCAN, unlike the real metal; the moments lower that metal by about 40 meV per Y atom), hcp Sc (ferromagnetic in r²SCAN, unlike the real metal; the moments lower that metal by about 40 meV per Sc atom) and fcc Rh.", "Our list of phases has no other structure of this formula, so none was compared."], "values": {"formation_energy_eV_per_atom": -0.916, "energy_above_hull_meV_per_atom": 25, "cohesive_energy_eV_per_atom": 5.68, "band_gap_eV": 0.0, "states_at_fermi_level_per_eV_per_atom": 0.39, "unenhanced_sommerfeld_coefficient_mJ_per_K2_per_mol_of_atoms": 0.92, "density_g_per_cm3": 7.83, "volume_Å3_per_atom": 18.78, "magnetic_order": "none", "dimensions_of_bonding": 3, "is_polar": false, "nearest_neighbours_Å": {"Sc–Rh": 2.81, "Y–Rh": 2.93}, "neighbours": {"Y": "8 Rh (4 at 2.93 and 4 at 2.96 Å), 5 Y (4 at 3.32 and 1 at 3.51 Å) and 1 Sc at 3.34 Å", "Sc": "8 Rh at 2.81 Å, 4 Sc at 3.32 Å and 2 Y at 3.34 Å", "Rh1": "8 Y at 2.93 Å and 4 Rh at 3.32 Å", "Rh2": "4 Sc at 2.81 Å, 4 Y at 2.96 Å and 5 Rh (1 at 3.08 and 4 at 3.32 Å)"}, "lowest_mixture_of_other_formulas": [{"formula": "YRh", "space_group": "Pm-3m", "share_of_atoms": 0.667, "formation_energy_eV_per_atom": -0.874, "structure_is_from": "the Materials Project"}, {"formula": "ScRh", "space_group": "Pm-3m", "share_of_atoms": 0.333, "formation_energy_eV_per_atom": -1.075, "structure_is_from": "the Materials Project"}], "energy_above_that_mixture_meV_per_atom": 25}, "structure": {"cell": {"a": 3.324, "c": 10.198}, "sites": [["Y", "2g", 0, 0, 0.3277], ["Sc", "1a", 0, 0, 0], ["Rh", "1d", 0.5, 0.5, 0.5], ["Rh", "2h", 0.5, 0.5, 0.1512]], "relaxed_in": "r²SCAN", "before_relaxation": {"source": "a calculated one from the Alexandria database", "space_group": "P4/mmm", "cell": {"a": 3.364, "c": 10.142}, "sites": [["Y", "2g", 0, 0, 0.3274], ["Sc", "1a", 0, 0, 0], ["Rh", "1d", 0.5, 0.5, 0.5], ["Rh", "2h", 0.5, 0.5, 0.1519]]}}, "notes_on_the_results": {"notes": ["No lower state came from starting with parallel spins."]}, "run_times": {"relaxation_and_ground_state": ["The learned potential PET-MAD, first guess at the structure, which DFT may not use (6 atoms): 12 s on 4 vCPUs (AMD EPYC).", "r²SCAN single point, 5 runs (6 atoms): from 7 s (288 k-points, light settings) to 12 s (768 k-points) on 4 vCPUs (AMD EPYC), summing to 50 s.", "r²SCAN relaxation (6 atoms, 324 k-points, 6 steps): 19 s on 4 vCPUs (AMD EPYC).", "r²SCAN relaxation (6 atoms, 768 k-points, 4 steps): 8 s on 16 vCPUs (AMD EPYC).", "r²SCAN single point with band energies (6 atoms, 392 k-points, bands at 196 k-points): 19 s on 4 vCPUs (AMD EPYC).", "Together these used 8.8 vCPU-minutes."]}}